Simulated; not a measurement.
{"series": "H that leaves one passivated site, to end in a nearby bond (at H109, a dangling bond on Si, backed by two Si and one Ge (a model of the Pb1 centre)) in a stack of SiO₂ on strained Si₀.₅Ge₀.₅(001), by the charge", "what_changes": "the charge", "about": "These values are gathered from the members' own records, and the series may have further members that aren't given here. A pair of members is compared in the methods that have both. The methods disagree on it if two put it in opposite orders, each by more than any stated margin, and it's otherwise too close to tell if one is within that margin. Signs are counted likewise. A percentage is null where the mean size is within the margin. Agreement between methods doesn't show that they're right.", "quantities": [{"quantity": "the reverse barrier, in eV", "methods_and_checks": [{"for": ["−1", "+1"], "about": "Plane-wave PAW DFT, with waves that fade out about a cutoff of 510 eV and end at 561, the one k-point (¼, ¼, ¼) and 0.01 eV of Gaussian smearing. A learned potential proposed each route, and r²SCAN and HSE06 each relaxed its ends and its elastic band, unless a member's note says otherwise. The other hybrids are single points on HSE06's path, and the other functionals on r²SCAN's. Each member has its own lowest route, so the partner atoms can differ, as well as what the series changes. A route has a start and an end. Each is this route's own local minimum, with the reactants or the products side by side, and their lowest form can lie well under it. Against 10 measured activation energies of H₂'s reaction with dangling bonds and of the H's loss, with zero-point terms, HSE06 was 0.35 eV off on average (16% of their size). That missed our marks, but beat predicting no change between like cases. The others' mean misses were: HISS 0.36 eV (17%), r²SCAN 0.39 eV (18%). At the Si and Ge of a channel, its barriers counted from H₂ in the gas were on average 0.33 eV too low (21%), and its energies to free an H atom 0.48 eV too high (18%). Some of the measured barriers count from H₂ dissolved in the oxide, which could move that first error by 0.1 eV (6%) either way. Those are all in Si, SiGe, SiC or SiO₂, and no other material's, passivant's or step's energy was checked. For SiO₂ on strained Si₀.₅Ge₀.₅(001), the HSE06 barrier for electrons from Si₀.₅Ge₀.₅ into amorphous SiO₂, as a mean over its interfaces, is 0.70 eV (23%) under one laboratory's measurement. On SiO₂ on strained Si₀.₅Ge₀.₅(001): The disorder of so small a cell leaves a built-in field of about 0.5 V/nm in the film, in HSE06, which shifts its levels with depth."}, {"for": ["no added charge"], "about": "Plane-wave PAW DFT, with waves that fade out about a cutoff of 510 eV and end at 561, the one k-point (¼, ¼, ¼) and 0.01 eV of Gaussian smearing. A learned potential proposed each route, and r²SCAN and HSE06 each relaxed its ends and its elastic band, unless a member's note says otherwise. The other hybrids are single points on HSE06's path, and the other functionals on r²SCAN's. Each member has its own lowest route, so the partner atoms can differ, as well as what the series changes. A route has a start and an end. Each is this route's own local minimum, with the reactants or the products side by side, and their lowest form can lie well under it. Against 10 measured activation energies of H₂'s reaction with dangling bonds and of the H's loss, with zero-point terms, HSE06 was 0.35 eV off on average (16% of their size). That missed our marks, but beat predicting no change between like cases. The others' mean misses were: HISS 0.36 eV (17%), r²SCAN 0.39 eV (18%). At the Si and Ge of a channel, its barriers counted from H₂ in the gas were on average 0.33 eV too low (21%), and its energies to free an H atom 0.48 eV too high (18%). Some of the measured barriers count from H₂ dissolved in the oxide, which could move that first error by 0.1 eV (6%) either way. Those are all in Si, SiGe, SiC or SiO₂, and no other material's, passivant's or step's energy was checked. On SiO₂ on strained Si₀.₅Ge₀.₅(001): The disorder of so small a cell leaves a built-in field of about 0.5 V/nm in the film, in HSE06, which shifts its levels with depth."}], "members": [{"member": "−1", "note": "It breaks Si102–H209. It forms Si85–H209. In HSE06 and r²SCAN H209 ends on Si85 alone, and not midway in a bond.", "HSE06": 0.31, "HISS": 0.38, "r²SCAN": 0.3}, {"member": "no added charge", "note": "It breaks Si94–Si101 and Si102–H209. It forms Si94–H209 and Si101–H209.", "HSE06": 0.67, "HISS": 0.77, "r²SCAN": 0.65, "RPBE": 0.57}, {"member": "+1", "note": "It breaks Si94–Si101 and Si102–H209. It forms Si94–H209 and Si101–H209.", "HSE06": 0.6, "HISS": 0.73, "r²SCAN": 0.6}], "agreement": {"margin": 0.05, "all methods": {"on_each_member's_sign": {"agree": 3, "disagree": 0}, "on_each_pair's_order": {"agree": 2, "disagree": 0, "too_close_to_tell": 1}}, "HISS against HSE06": {"on_each_member's_sign": {"agree": 3, "disagree": 0}, "on_each_pair's_order": {"agree": 2, "disagree": 0, "too_close_to_tell": 1}, "mean_difference": 0.1, "mean_absolute_difference_as_percent_of_the_mean_size": 19.0, "mean_absolute_difference_in_changes_between_members_as_percent_of_their_mean_size": 16.7}, "r²SCAN against HSE06": {"on_each_member's_sign": {"agree": 3, "disagree": 0}, "on_each_pair's_order": {"agree": 2, "disagree": 0, "too_close_to_tell": 1}, "mean_difference": -0.01, "mean_absolute_difference_as_percent_of_the_mean_size": 1.9, "mean_absolute_difference_in_changes_between_members_as_percent_of_their_mean_size": 5.6}}}, {"quantity": "the top's height over the separated reactants, with the site neutral, any molecule in the gas and any carrier at the band edge of Si₀.₅Ge₀.₅, in eV", "methods_and_checks": [{"for": ["−1", "+1"], "about": "Plane-wave PAW DFT, with waves that fade out about a cutoff of 510 eV and end at 561, the one k-point (¼, ¼, ¼) and 0.01 eV of Gaussian smearing. A learned potential proposed each route, and r²SCAN and HSE06 each relaxed its ends and its elastic band, unless a member's note says otherwise. The other hybrids are single points on HSE06's path, and the other functionals on r²SCAN's. Each member has its own lowest route, so the partner atoms can differ, as well as what the series changes. A route has a start and an end. Each is this route's own local minimum, with the reactants or the products side by side, and their lowest form can lie well under it. Against 10 measured activation energies of H₂'s reaction with dangling bonds and of the H's loss, with zero-point terms, HSE06 was 0.35 eV off on average (16% of their size). That missed our marks, but beat predicting no change between like cases. The others' mean misses were: HISS 0.36 eV (17%), r²SCAN 0.39 eV (18%). At the Si and Ge of a channel, its barriers counted from H₂ in the gas were on average 0.33 eV too low (21%), and its energies to free an H atom 0.48 eV too high (18%). Some of the measured barriers count from H₂ dissolved in the oxide, which could move that first error by 0.1 eV (6%) either way. Those are all in Si, SiGe, SiC or SiO₂, and no other material's, passivant's or step's energy was checked. For SiO₂ on strained Si₀.₅Ge₀.₅(001), the HSE06 barrier for electrons from Si₀.₅Ge₀.₅ into amorphous SiO₂, as a mean over its interfaces, is 0.70 eV (23%) under one laboratory's measurement. On SiO₂ on strained Si₀.₅Ge₀.₅(001): The disorder of so small a cell leaves a built-in field of about 0.5 V/nm in the film, in HSE06, which shifts its levels with depth."}, {"for": ["no added charge"], "about": "Plane-wave PAW DFT, with waves that fade out about a cutoff of 510 eV and end at 561, the one k-point (¼, ¼, ¼) and 0.01 eV of Gaussian smearing. A learned potential proposed each route, and r²SCAN and HSE06 each relaxed its ends and its elastic band, unless a member's note says otherwise. The other hybrids are single points on HSE06's path, and the other functionals on r²SCAN's. Each member has its own lowest route, so the partner atoms can differ, as well as what the series changes. A route has a start and an end. Each is this route's own local minimum, with the reactants or the products side by side, and their lowest form can lie well under it. Against 10 measured activation energies of H₂'s reaction with dangling bonds and of the H's loss, with zero-point terms, HSE06 was 0.35 eV off on average (16% of their size). That missed our marks, but beat predicting no change between like cases. The others' mean misses were: HISS 0.36 eV (17%), r²SCAN 0.39 eV (18%). At the Si and Ge of a channel, its barriers counted from H₂ in the gas were on average 0.33 eV too low (21%), and its energies to free an H atom 0.48 eV too high (18%). Some of the measured barriers count from H₂ dissolved in the oxide, which could move that first error by 0.1 eV (6%) either way. Those are all in Si, SiGe, SiC or SiO₂, and no other material's, passivant's or step's energy was checked. On SiO₂ on strained Si₀.₅Ge₀.₅(001): The disorder of so small a cell leaves a built-in field of about 0.5 V/nm in the film, in HSE06, which shifts its levels with depth."}], "members": [{"member": "−1", "note": "It breaks Si102–H209. It forms Si85–H209. In HSE06 and r²SCAN H209 ends on Si85 alone, and not midway in a bond.", "HSE06": 2.38, "HISS": 2.59, "r²SCAN": 2.37}, {"member": "no added charge", "note": "It breaks Si94–Si101 and Si102–H209. It forms Si94–H209 and Si101–H209.", "HSE06": 2.65, "HISS": 2.92, "r²SCAN": 2.57, "RPBE": 2.39}, {"member": "+1", "note": "It breaks Si94–Si101 and Si102–H209. It forms Si94–H209 and Si101–H209.", "HSE06": 2.74, "HISS": 2.79, "r²SCAN": 2.81}], "agreement": {"margin": 0.05, "all methods": {"on_each_member's_sign": {"agree": 3, "disagree": 0}, "on_each_pair's_order": {"agree": 2, "disagree": 1}}, "HISS against HSE06": {"on_each_member's_sign": {"agree": 3, "disagree": 0}, "on_each_pair's_order": {"agree": 2, "disagree": 1}, "mean_difference": 0.177, "mean_absolute_difference_as_percent_of_the_mean_size": 6.8, "mean_absolute_difference_in_changes_between_members_as_percent_of_their_mean_size": 61.1}, "r²SCAN against HSE06": {"on_each_member's_sign": {"agree": 3, "disagree": 0}, "on_each_pair's_order": {"agree": 3, "disagree": 0}, "mean_difference": -0.00667, "mean_absolute_difference_as_percent_of_the_mean_size": 2.1, "mean_absolute_difference_in_changes_between_members_as_percent_of_their_mean_size": 41.7}}}]}